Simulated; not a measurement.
{"property": "hyperfine couplings of a paramagnetic defect, as ESR and ENDOR would see them", "host": "α-Al₂O₃", "formula": "Al2O3", "defect": "Tc on a site of Al", "symbol": "Tc_Al", "charge": 1, "spin_S": "3/2", "method": "Every coupling is calculated by DFT, and not measured, in the plane-wave PAW program VASP 6.6.1 (a patched build), with the tensors as in Szász, Hornos, Marsman and Gali (Phys. Rev. B 88, 075202). Each is under its method's name: the screened hybrid HSE06; DD-PBE0, an unscreened hybrid with a share of 1/ε∞ = 0.322 of exact exchange (with ε∞ from r²SCAN in our DFT code); the meta-GGA r²SCAN; or the GGA PBEsol. With less exact exchange a trapped carrier tends to spread further. The cell has 190 sites, on r²SCAN's lattice from our DFT code, with the Γ point alone, a cutoff of 400 eV and the PAW files Al_GW, O and Tc_sv_GW. The starting structure and the spin came from an earlier search over sites, shapes and spins, in r²SCAN and HSE06 in our DFT code. HSE06 relaxed it at that spin, aiming at forces under 0.05 eV/Å. Each method was then made self-consistent at that one structure and spin, from HSE06's orbitals. The contact term includes VASP's perturbative term for the core's polarisation at O and Tc, which VASP finds with a GGA's potential in every method. It leaves out the frozen core's polarisation at Al. No zero-field splitting is given, since this method can't give one for spins on heavier atoms or on separate anions. The calculation is scalar-relativistic, with no spin–orbit coupling, and so has no g shift and no orbital term. It has no vibrations either. Nuclear spins, moments and abundances are from EasySpin's table, after Stone (IAEA INDC(NDS)-0658 and 0650).", "lab_check": "For transition-metal guests' own nuclei, the method missed its check against 28 measured couplings: HSE06's median error in a coupling's size was 39%, with 8 within 30%. DD-PBE0's was 39%, r²SCAN's 51% and PBEsol's 48%. Even the 16 d³ and d⁵ ions of V to Fe, which have little orbital moment, were all too small in size in HSE06, by 30 to 57%. The 5 d⁷ and d⁸ ions of Co, Ni and Cu, whose orbital term is left out, were all too large, by 15 to 216%. For nuclei other than transition-metal guests' own, the method passed its check against 73 measured couplings of 45 centres: HSE06's median error in a coupling's size was 7%, with 65 within 30%. DD-PBE0's was 7%, r²SCAN's 10% and PBEsol's 19%. HSE06's median error in 16 measured quadrupole couplings' sizes was 8%, and 58 of 71 centres had the point group of their source's model. Signs weren't checked, and many of the measured values were read from abstracts or from others' tables. Another 8 measured centres have no finished calculation.", "known_error": "In tests in HSE06 on a few centres, the largest coupling of the atom with the most spin changed by up to 7% in a cell twice as large (5 centres, in SiC, AlN, Si₃N₄ and HfO₂), by up to 3% with a higher cutoff and finer grids (9 centres), and by under 1% when relaxed further (10). In the first two of those tests, weaker couplings changed by up to 11% and 6%. All of those were at the Γ point. For five more centres in smaller cells of InGaZnO₄, In₂O₃ and ZnO, three of them at a mean-value point, the higher cutoff and finer grids changed none by over 4%. In narrower gaps the spin reaches further, and the errors are larger: for Se⁺ in Si, in PBEsol, 512 sites on a mesh changed the nearest Si's coupling by about 20%, and a weaker one by over a factor of two. Each PAW file was tested on a few small radicals or free ions, against all-electron X2C in PySCF in the same functional, with the coupling's operator by our own code. Each isotope below has VASP's error in a for the worst test with s-like spin, and for the worst with pure p or d spin, whose a comes from polarisation alone, where there was such a test. Those errors are percentages of the all-electron HSE06 value, and a positive one lies on the side away from zero. With p or d spin, much of r²SCAN's and PBEsol's difference from HSE06 in a is this error in the core's treatment, so b and the atoms' spins compare the functionals more fairly. The field gradients weren't tested in that way. Quadrupole couplings of B, Zn, Ga, Ge and In may be somewhat off. Searching 47 defects again, with three times the random moves, found a state that was over 0.1 eV lower at 5 of their 154 stable charges (3%), all in oxides.", "definitions": "Couplings are for H = S·A·I, with the state's whole spin S, and include the sign of the isotope's magnetic moment. The isotropic part a is the contact term. The axial part b is half of the dipolar principal value of largest size, so an axial tensor has a + 2b along its axis and a − b across it. At g = 2, 28.0 MHz splits a line by 1 mT. Vzz is the electric field gradient's principal value of largest size, and η is |Vxx − Vyy|/|Vzz|. In the methods other than HSE06, b and Vzz are from the principal values whose axes lie nearest to HSE06's. An atom's spin is the net spin, in electrons, of all the space that is nearer to it than to any other atom, so a vacancy's is shared among its neighbours. The parts by angular momentum are those within its PAW sphere, which misses much of a diffuse orbital and can take in some of a neighbour's. Places are in Å from the defect's middle. They and the axes are in the Cartesian frame of the primitive cell below. A small v is a vacancy.", "notes": ["Spin lies in the d shell of Tc. Except in high-spin d⁵ and octahedral d³, the missing orbital term can change its couplings by up to a factor of three, or even their sign.", "The quadrupole coupling of Al may be somewhat too small, through its PAW file."], "structure_in_HSE06": {"in_words": "One Tc lies on a 6-fold site of Al, with 6 O at 1.96 to 2.00 Å.", "atoms_as_element_x_y_z_spin": ["Tc 0.00 0.00 0.00 2.38", "O 1.73 -0.10 0.91 0.11", "O -0.95 -1.45 0.91 0.11", "O -0.78 1.55 0.91 0.11", "O 0.78 -1.29 -1.32 0.06", "O 0.73 1.32 -1.32 0.06", "O -1.50 -0.03 -1.32 0.06"]}, "spin_on_all_atoms_by_element": {"HSE06": {"Al": 0.05, "O": 0.57, "Tc": 2.38}, "DD-PBE0": {"Al": 0.04, "O": 0.54, "Tc": 2.41}, "r²SCAN": {"Al": 0.05, "O": 0.62, "Tc": 2.33}, "PBEsol": {"Al": 0.07, "O": 0.71, "Tc": 2.22}}, "isotopes": {"⁹⁹Tc": {"I": "9/2", "γ/2π_MHz/T": 9.629, "Q_barn": -0.129, "natural_abundance_percent": 0.0, "tests_on_radicals": {"with pure d spin": {"all_electron_a_in_HSE06_MHz": -621, "VASP's_error_percent": {"HSE06": 1, "r²SCAN": 2, "PBEsol": 0}}}}, "²⁷Al": {"I": "5/2", "γ/2π_MHz/T": 11.103, "Q_barn": 0.1466, "natural_abundance_percent": 100.0, "tests_on_radicals": {"with s-like spin": {"all_electron_a_in_HSE06_MHz": 640, "VASP's_error_percent": {"HSE06": -1, "r²SCAN": -5, "PBEsol": 0}}, "with pure p spin": {"all_electron_a_in_HSE06_MHz": -118, "VASP's_error_percent": {"HSE06": 4, "r²SCAN": 11, "PBEsol": -4}}, "VASP's_error_in_b_in_HSE06_percent": 0}}, "¹⁷O": {"I": "5/2", "γ/2π_MHz/T": -5.774, "Q_barn": -0.0256, "natural_abundance_percent": 0.038, "tests_on_radicals": {"with s-like spin": {"all_electron_a_in_HSE06_MHz": -275, "VASP's_error_percent": {"HSE06": 3, "r²SCAN": 15, "PBEsol": 6}}, "with pure p spin": {"all_electron_a_in_HSE06_MHz": -58.8, "VASP's_error_percent": {"HSE06": 5, "r²SCAN": 69, "PBEsol": 19}}, "VASP's_error_in_b_in_HSE06_percent": 2}}}, "about_the_shells": "No symmetry was imposed on the runs. The approximate point group has those of the crystal's operations that keep the nearby atoms within 0.07 Å (0.2 Å in a flexible network, if its bonds match), and the main spins and their couplings within 15%, in HSE06 or on a mesh if one was run. Spins and tensors are averaged over it, since the supercell and its k-point often have less symmetry than the defect. Where they split like nuclei by more than that, the group found is too low. A shell is the nuclei of one element that lie about as far from the defect's middle and whose principal values match within about 5% of the largest, by symmetry or by chance. Its values are their mean, and its place, neighbours and axis are those of one of them. Only the defect's own atoms, those with the most spin and the most strongly coupled are given, and none that lies nearly as close to the defect's image in the next cell. The values are for one frozen structure, whose spin can be gathered on fewer atoms than ESR finds. A real centre that hops or tunnels between like distortions shows their average, and one on another of the host's sites may differ.", "approximate_point_group": "C3", "shells": [{"nucleus": "⁹⁹Tc", "count": 1, "role": "the defect's own and the one with the most spin in HSE06", "place_Å": "0.00 0.00 0.00", "neighbours": "6 O at 1.96 to 2.00 Å", "spin_on_each_atom": {"HSE06": 2.383, "DD-PBE0": 2.414, "r²SCAN": 2.33, "PBEsol": 2.222}, "spin_in_its_sphere_in_HSE06": {"s": 0.01, "p": 0.011, "d": 2.284, "f": 0.002}, "isotropic_a_MHz": {"HSE06": -343, "DD-PBE0": -381, "r²SCAN": -343, "PBEsol": -235}, "core's_part_of_a_in_HSE06_MHz": -78.8, "axial_b_MHz": {"HSE06": 2.01, "DD-PBE0": 2.04, "r²SCAN": 1.59, "PBEsol": 1.87}, "principal_values_in_HSE06_MHz": [-345, -345, -339], "axis_of_b_in_HSE06": "0.00 0.00 1.00", "quadrupole_coupling_eQVzz/h_MHz": {"HSE06": -2.45, "DD-PBE0": -2.51, "r²SCAN": -2.72, "PBEsol": -2.19}, "η_in_HSE06": 0.0}, {"nucleus": "²⁷Al", "count": 3, "place_Å": "0.00 2.83 -0.44", "from_the_nearest_atom_with_the_most_spin_Å": 2.86, "neighbours": "6 O at 1.82 to 2.01 Å", "spin_on_each_atom": {"HSE06": 0.003, "DD-PBE0": 0.003, "r²SCAN": 0.003, "PBEsol": 0.005}, "spin_in_its_sphere_in_HSE06": {"s": 0.002}, "isotropic_a_MHz": {"HSE06": 5.23, "DD-PBE0": 4.89, "r²SCAN": 5.59, "PBEsol": 7.03}, "axial_b_MHz": {"HSE06": 0.85, "DD-PBE0": 0.85, "r²SCAN": 0.84, "PBEsol": 0.88}, "principal_values_in_HSE06_MHz": [6.94, 4.43, 4.32], "axis_of_b_in_HSE06": "-0.01 0.99 -0.15", "quadrupole_coupling_eQVzz/h_MHz": {"HSE06": -2.59, "DD-PBE0": -2.61, "r²SCAN": -2.47, "PBEsol": -2.48}, "η_in_HSE06": 0.26}, {"nucleus": "¹⁷O", "count": 3, "place_Å": "-0.78 1.55 0.91", "from_the_nearest_atom_with_the_most_spin_Å": 1.96, "neighbours": "3 Al at 1.86 to 2.01 Å and 1 Tc at 1.96 Å", "spin_on_each_atom": {"HSE06": 0.112, "DD-PBE0": 0.108, "r²SCAN": 0.121, "PBEsol": 0.135}, "spin_in_its_sphere_in_HSE06": {"s": 0.001, "p": 0.059}, "isotropic_a_MHz": {"HSE06": -1.73, "DD-PBE0": -1.92, "r²SCAN": -5.32, "PBEsol": -0.55}, "core's_part_of_a_in_HSE06_MHz": 3.6, "axial_b_MHz": {"HSE06": 3.22, "DD-PBE0": 3.17, "r²SCAN": 3.13, "PBEsol": 3.37}, "principal_values_in_HSE06_MHz": [-6.52, 4.72, -3.39], "axis_of_b_in_HSE06": "-0.36 0.91 0.19", "quadrupole_coupling_eQVzz/h_MHz": {"HSE06": 2.69, "DD-PBE0": 2.72, "r²SCAN": 2.54, "PBEsol": 2.4}, "η_in_HSE06": 0.93}, {"nucleus": "²⁷Al", "count": 3, "place_Å": "-2.43 1.38 1.75", "from_the_nearest_atom_with_the_most_spin_Å": 3.3, "neighbours": "6 O at 1.85 to 1.97 Å", "spin_on_each_atom": {"HSE06": 0.004, "DD-PBE0": 0.004, "r²SCAN": 0.005, "PBEsol": 0.006}, "spin_in_its_sphere_in_HSE06": {"s": 0.001, "p": 0.002, "d": 0.001}, "isotropic_a_MHz": {"HSE06": 4.35, "DD-PBE0": 4.12, "r²SCAN": 4.76, "PBEsol": 5.61}, "axial_b_MHz": {"HSE06": 0.78, "DD-PBE0": 0.77, "r²SCAN": 0.79, "PBEsol": 0.83}, "principal_values_in_HSE06_MHz": [5.91, 3.65, 3.5], "axis_of_b_in_HSE06": "0.82 -0.22 -0.53", "quadrupole_coupling_eQVzz/h_MHz": {"HSE06": 1.54, "DD-PBE0": 1.57, "r²SCAN": 1.46, "PBEsol": 1.45}, "η_in_HSE06": 0.46}, {"nucleus": "²⁷Al", "count": 3, "place_Å": "0.00 2.77 2.23", "from_the_nearest_atom_with_the_most_spin_Å": 3.56, "neighbours": "6 O at 1.84 to 1.99 Å", "spin_on_each_atom": {"HSE06": 0.004, "DD-PBE0": 0.004, "r²SCAN": 0.005, "PBEsol": 0.006}, "spin_in_its_sphere_in_HSE06": {"s": 0.001, "p": 0.002, "d": 0.001}, "isotropic_a_MHz": {"HSE06": 3.36, "DD-PBE0": 3.12, "r²SCAN": 3.77, "PBEsol": 4.72}, "axial_b_MHz": {"HSE06": 0.7, "DD-PBE0": 0.69, "r²SCAN": 0.72, "PBEsol": 0.77}, "principal_values_in_HSE06_MHz": [4.77, 2.7, 2.62], "axis_of_b_in_HSE06": "0.16 0.76 0.63", "quadrupole_coupling_eQVzz/h_MHz": {"HSE06": 2.73, "DD-PBE0": 2.76, "r²SCAN": 2.59, "PBEsol": 2.58}, "η_in_HSE06": 0.49}, {"nucleus": "¹⁷O", "count": 3, "place_Å": "-1.50 -0.03 -1.32", "from_the_nearest_atom_with_the_most_spin_Å": 2.0, "neighbours": "3 Al at 1.88 to 2.05 Å and 1 Tc at 2.00 Å", "spin_on_each_atom": {"HSE06": 0.065, "DD-PBE0": 0.062, "r²SCAN": 0.069, "PBEsol": 0.078}, "spin_in_its_sphere_in_HSE06": {"p": 0.028}, "isotropic_a_MHz": {"HSE06": -1.02, "DD-PBE0": -1.02, "r²SCAN": -3.28, "PBEsol": -0.66}, "core's_part_of_a_in_HSE06_MHz": 1.71, "axial_b_MHz": {"HSE06": 2.07, "DD-PBE0": 2.05, "r²SCAN": 1.95, "PBEsol": 2.08}, "principal_values_in_HSE06_MHz": [-4.53, 3.12, -1.67], "axis_of_b_in_HSE06": "0.46 0.13 0.88", "quadrupole_coupling_eQVzz/h_MHz": {"HSE06": 2.79, "DD-PBE0": 2.8, "r²SCAN": 2.64, "PBEsol": 2.55}, "η_in_HSE06": 0.63}, {"nucleus": "²⁷Al", "count": 3, "place_Å": "-2.41 1.40 -2.15", "from_the_nearest_atom_with_the_most_spin_Å": 3.52, "neighbours": "6 O at 1.85 to 1.98 Å", "spin_on_each_atom": {"HSE06": 0.003, "DD-PBE0": 0.003, "r²SCAN": 0.003, "PBEsol": 0.004}, "spin_in_its_sphere_in_HSE06": {"s": 0.001, "p": 0.001, "d": 0.001}, "isotropic_a_MHz": {"HSE06": 2.42, "DD-PBE0": 2.26, "r²SCAN": 2.73, "PBEsol": 3.28}, "axial_b_MHz": {"HSE06": 0.61, "DD-PBE0": 0.6, "r²SCAN": 0.62, "PBEsol": 0.64}, "principal_values_in_HSE06_MHz": [3.64, 1.85, 1.78], "axis_of_b_in_HSE06": "0.62 -0.50 0.61", "quadrupole_coupling_eQVzz/h_MHz": {"HSE06": -1.59, "DD-PBE0": -1.61, "r²SCAN": -1.5, "PBEsol": -1.48}, "η_in_HSE06": 0.89}, {"nucleus": "²⁷Al", "count": 1, "place_Å": "0.00 0.00 -2.72", "from_the_nearest_atom_with_the_most_spin_Å": 2.72, "neighbours": "6 O at 1.82 to 2.05 Å", "spin_on_each_atom": {"HSE06": 0.002, "DD-PBE0": 0.001, "r²SCAN": 0.002, "PBEsol": 0.005}, "spin_in_its_sphere_in_HSE06": {"p": -0.001}, "isotropic_a_MHz": {"HSE06": 0.32, "DD-PBE0": 0.09, "r²SCAN": 0.62, "PBEsol": 1.74}, "axial_b_MHz": {"HSE06": 0.76, "DD-PBE0": 0.76, "r²SCAN": 0.73, "PBEsol": 0.76}, "principal_values_in_HSE06_MHz": [1.84, -0.43, -0.43], "axis_of_b_in_HSE06": "0.00 0.00 1.00", "quadrupole_coupling_eQVzz/h_MHz": {"HSE06": 6.14, "DD-PBE0": 6.19, "r²SCAN": 5.88, "PBEsol": 5.94}, "η_in_HSE06": 0.0}], "agreement_between_methods": {"about": "Each is against HSE06. The overlap is 1 − Σ|s − s′|/Σ(|s| + |s′|) over all atoms, and is 1 where their spins are the same. The counts and the mean are over the shells above that have a principal value of 5 MHz or more in HSE06, and the mean is of the changes' sizes, in the principal value whose axis lies nearest to that of HSE06's largest.", "DD-PBE0": {"overlap_of_the_atoms'_spins": 0.99, "shells_with_the_same_sign_of_a": "4 of 4", "same_strongest_shell": true, "mean_change_in_the_largest_principal_value_percent": 5}, "r²SCAN": {"overlap_of_the_atoms'_spins": 0.98, "shells_with_the_same_sign_of_a": "4 of 4", "same_strongest_shell": true, "mean_change_in_the_largest_principal_value_percent": 17}, "PBEsol": {"overlap_of_the_atoms'_spins": 0.95, "shells_with_the_same_sign_of_a": "4 of 4", "same_strongest_shell": true, "mean_change_in_the_largest_principal_value_percent": 23}}, "host_crystal": {"space_group": "R-3c", "primitive_cell_Å": ["-4.7596 0.0000 0.0000", "2.3798 -4.1219 0.0000", "-2.3798 1.3740 4.3321"], "supercell_matrix": [[-2, -3, -1], [0, 2, -1], [3, 0, -1]], "nearest_image_Å": 12.7}, "run_times": ["a rough start in PBEsol or PBEsol+U, an HSE06 relaxation, and the couplings in HSE06 and then in the three other methods, in VASP (190 atoms): 4,674 s on 16 vCPUs (AMD EPYC)."]}